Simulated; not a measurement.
{"material": "amorphous Si₄₅Li₂₉La₁₇B₉ oxide", "family": "silicate glasses and oxynitrides", "design": {"base": "Si", "second": "B", "second_percent": 9, "third": "La", "third_percent": 17, "fourth": "Li", "fourth_percent": 29, "nitrogen": 0}, "nominal_atomic_percent": {"B": 3.7, "La": 6.98, "Li": 11.91, "O": 58.93, "Si": 18.48}, "method": "One cell of this glass, which learned potentials quenched from the melt and DFT then relaxed. One cell's values scatter about the glass's. Springs kept the hot anions from pairing. So fast a quench leaves more disorder than a real glass has, and the composition may really crystallise or unmix. VASP then calculated the cells in r²SCAN+rVV10 at one k-point, without spin. A cell counts as relaxed if no force is over 0.15 eV/Å. A learned potential proposes how the ions follow a strain or a field, and directions in which it slides are pinned. That can leave one cell's modulus a fifth too high. The moduli are Voigt's averages, an upper bound. Neighbours are counted within 1.32 times the cation's usual distance to its three nearest anions, and their means are over the cations. The mean bond length averages each kind of bond's median. The formation energy is from the elements' crystals and molecules, whose runs had their own cutoff and k-meshes, with no correction. The electrons' responses are plain r²SCAN's. The spectrum is of independent electrons on a finer mesh, with the empty bands raised by HSE06's shift. Tauc's line is fitted where α is 30,000 to 200,000 per cm, and no gap is given where it ends well below the cells' lowest transitions. The index is at 633 nm, from ε∞ in a finite field, with that spectrum's dispersion.", "check_against_measurements": {"summary": "Against measurements on dense films and bulk glasses of oxides and oxynitrides, this method's mean error, and its root-mean-square error in a change, were: density 1% low and 5% (45 cases); Young's modulus 18% low and 21% (29 cases); index 1% high and 3% (34 cases); dielectric constant κ 3% low and 37% (76 cases); Tauc gap 13% low and 23% (31 cases, and 1 with no value). Over amorphous materials of all sorts, they were 1% high and 2% for 50 bond lengths, and 1% high and 13% for 53 coordination numbers. No formation energy or thermal conductivity was compared.", "properties": {"density": {"bar": "met", "least_change_taken_as_resolved": "12%"}, "Young's modulus": {"bar": "missed, with an error in a change of 21% (23% among films), against a bar of 11% and 64% for predicting no change", "least_change_taken_as_resolved": "26%"}, "refractive index": {"bar": "missed, with an error in a change of 4.1% among films, against a bar of 3.5% and 19% for predicting no change", "least_change_taken_as_resolved": "7%"}, "dielectric constant κ": {"bar": "missed, with an error in a change of 37% (45% among films), against a bar of 15% and 90% for predicting no change", "least_change_taken_as_resolved": "57%"}, "Tauc gap": {"bar": "missed, with an error in a change of 23%, against a bar of 9% and 39% for predicting no change", "least_change_taken_as_resolved": "26%"}, "mean bond length": {"bar": "missed, with an error in a change of 2.7% among films, against a bar of 2% and 22% for predicting no change", "least_change_taken_as_resolved": "4%"}, "mean coordination number": {"bar": "missed, with an error in a change of 13% (15% among films), against a bar of 10% and 69% for predicting no change", "least_change_taken_as_resolved": "17%"}}}, "atoms_in_the_cell": {"B": 4, "La": 7, "Li": 13, "O": 61, "Si": 19}, "density_g_per_cm3": 3.274, "youngs_modulus_gpa": 66.612, "mean_coordination": 4.395, "mean_bond_length_angstrom": 1.96, "formation_energy_ev_per_atom": -2.985, "static_dielectric_constant": 8.987, "refractive_index": 1.646, "tauc_gap_ev": 6.63, "bulk_modulus_gpa": 50.905, "shear_modulus_gpa": 25.982, "electronic_dielectric_constant": 2.67, "hse06_gap_between_levels_at_gamma_ev": 6.02, "failures": [], "structure_from_the_learned_potential": {"cubic_cell_side_angstrom": 11.045, "positions_angstrom": {"B": [[0.563, 3.854, 3.978], [5.339, 3.294, 7.133], [10.915, 8.888, 2.229], [1.4, 2.902, 7.643]], "La": [[6.845, 4.006, 10.158], [9.811, 5.414, 6.545], [7.554, 7.815, 4.545], [4.736, 10.566, 3.104], [5.78, 3.771, 2.945], [9.981, 9.71, 9.999], [0.147, 3.238, 10.454]], "Li": [[1.85, 5.663, 3.456], [5.544, 9.526, 9.031], [3.07, 7.093, 5.958], [10.405, 6.542, 3.595], [10.2, 9.325, 6.111], [7.982, 2.169, 7.306], [4.8, 8.907, 6.22], [8.133, 7.729, 7.742], [0.039, 0.503, 3.463], [8.238, 10.053, 1.882], [5.342, 0.942, 7.717], [2.288, 8.348, 3.059], [1.991, 10.687, 1.036]], "O": [[5.794, 5.915, 3.891], [2.775, 6.968, 0.113], [7.953, 8.192, 2.1], [10.222, 3.518, 1.475], [5.79, 0.383, 9.715], [3.38, 2.165, 4.238], [2.155, 8.923, 6.369], [1.674, 3.757, 3.152], [3.367, 9.289, 1.385], [8.073, 10.662, 0.027], [2.708, 0.419, 6.037], [9.405, 7.368, 11.004], [4.698, 7.169, 1.933], [4.953, 4.666, 0.698], [6.217, 1.662, 3.948], [10.941, 2.684, 4.255], [0.839, 8.71, 10.742], [2.737, 9.857, 4.004], [6.32, 2.868, 7.935], [1.717, 1.077, 2.365], [7.217, 10.298, 3.743], [1.946, 2.974, 6.362], [7.488, 3.695, 1.383], [0.402, 3.687, 8.04], [8.893, 1.284, 4.044], [11.016, 9.378, 7.879], [5.217, 0.648, 1.198], [0.342, 10.463, 5.045], [8.03, 10.986, 8.455], [5.871, 6.036, 8.935], [9.704, 6.9, 8.425], [2.025, 1.963, 8.507], [10.363, 9.959, 1.852], [7.304, 6.234, 6.698], [5.761, 10.154, 7.247], [8.009, 2.041, 9.958], [7.144, 8.365, 9.181], [3.687, 2.871, 1.873], [8.209, 9.184, 6.479], [8.906, 5.811, 2.015], [9.586, 7.106, 5.138], [3.143, 0.541, 10.523], [4.654, 2.581, 10.447], [3.139, 6.763, 4.031], [2.308, 3.85, 10.907], [0.232, 5.067, 4.425], [5.185, 8.453, 4.207], [7.454, 0.658, 6.074], [4.489, 2.276, 6.627], [9.247, 4.805, 10.008], [4.753, 7.183, 6.775], [1.958, 7.655, 8.645], [5.101, 4.594, 6.803], [4.995, 8.136, 10.532], [9.009, 3.156, 6.092], [0.517, 0.638, 10.156], [0.482, 6.08, 10.211], [7.031, 6.501, 0.143], [2.322, 10.315, 8.555], [0.446, 7.85, 2.669], [8.614, 3.875, 3.644]], "Si": [[1.933, 0.592, 9.395], [4.69, 0.981, 10.806], [2.478, 2.355, 2.852], [8.894, 4.158, 2.031], [3.1, 1.961, 5.833], [9.923, 6.256, 9.864], [7.339, 10.381, 7.064], [7.48, 0.54, 9.919], [8.275, 7.02, 1.106], [3.931, 7.936, 0.74], [1.881, 10.214, 5.297], [5.776, 6.063, 7.218], [3.778, 3.633, 0.381], [4.656, 7.039, 3.569], [1.529, 9.048, 7.894], [9.341, 2.746, 4.598], [6.28, 7.296, 9.949], [7.412, 0.692, 4.422], [1.521, 7.365, 10.217]]}}, "structure_relaxed_by_dft": {"cubic_cell_side_angstrom": 10.988, "positions_angstrom": {"B": [[0.605, 3.886, 3.995], [5.308, 3.26, 7.084], [10.915, 8.792, 2.221], [1.385, 2.915, 7.618]], "La": [[6.78, 3.996, 10.139], [9.779, 5.386, 6.532], [7.526, 7.788, 4.513], [4.755, 10.53, 3.083], [5.694, 3.75, 2.965], [9.883, 9.568, 9.867], [0.081, 3.143, 10.429]], "Li": [[1.752, 5.765, 3.247], [5.477, 9.491, 8.969], [3.05, 7.006, 5.884], [10.345, 6.531, 3.607], [10.136, 9.118, 6.017], [7.986, 2.131, 7.366], [4.689, 8.888, 6.167], [8.097, 7.668, 7.676], [10.972, 0.42, 3.371], [8.236, 10.056, 1.886], [5.309, 0.963, 7.719], [2.322, 8.344, 3.002], [1.881, 10.621, 1.004]], "O": [[5.78, 5.893, 3.872], [2.779, 6.907, 0.125], [7.89, 8.202, 2.085], [10.173, 3.553, 1.518], [5.777, 0.39, 9.661], [3.32, 2.117, 4.196], [2.182, 8.855, 6.307], [1.692, 3.795, 3.134], [3.322, 9.261, 1.356], [8.075, 10.615, 0.034], [2.588, 0.434, 6.029], [9.368, 7.302, 0.003], [4.743, 7.199, 1.904], [4.883, 4.661, 0.701], [6.196, 1.66, 3.932], [10.945, 2.707, 4.295], [0.828, 8.636, 10.664], [2.742, 9.856, 3.964], [6.276, 2.844, 7.908], [1.594, 1.115, 2.304], [7.212, 10.25, 3.736], [1.954, 3.021, 6.347], [7.434, 3.674, 1.435], [0.384, 3.695, 8.027], [8.891, 1.29, 4.022], [10.986, 9.298, 7.793], [5.238, 0.656, 1.185], [0.299, 10.317, 4.963], [7.995, 10.942, 8.41], [5.857, 6.012, 8.872], [9.672, 6.886, 8.42], [1.986, 1.934, 8.455], [10.372, 9.888, 1.9], [7.29, 6.17, 6.647], [5.707, 10.128, 7.188], [8.006, 2.053, 9.906], [7.15, 8.345, 9.14], [3.649, 2.809, 1.842], [8.153, 9.129, 6.449], [8.813, 5.813, 2.084], [9.584, 7.147, 5.165], [3.125, 0.532, 10.474], [4.613, 2.577, 10.376], [3.122, 6.727, 3.95], [2.239, 3.795, 10.852], [0.258, 5.099, 4.44], [5.16, 8.427, 4.204], [7.446, 0.679, 6.052], [4.465, 2.236, 6.564], [9.163, 4.762, 9.969], [4.735, 7.149, 6.717], [1.97, 7.56, 8.585], [5.069, 4.558, 6.736], [4.961, 8.123, 10.433], [9.01, 3.116, 6.134], [0.498, 0.569, 10.094], [0.487, 6.001, 10.182], [6.977, 6.475, 0.153], [2.35, 10.222, 8.517], [0.498, 7.729, 2.616], [8.599, 3.881, 3.708]], "Si": [[1.921, 0.562, 9.338], [4.666, 0.982, 10.747], [2.414, 2.351, 2.814], [8.831, 4.156, 2.088], [3.052, 1.953, 5.801], [9.876, 6.197, 9.845], [7.294, 10.34, 7.022], [7.463, 0.552, 9.881], [8.207, 6.997, 1.127], [3.919, 7.917, 0.717], [1.845, 10.149, 5.248], [5.751, 6.02, 7.155], [3.718, 3.614, 0.372], [4.649, 7.02, 3.535], [1.556, 8.965, 7.837], [9.345, 2.733, 4.63], [6.258, 7.273, 9.884], [7.406, 0.705, 4.406], [1.525, 7.286, 10.161]]}}, "run_times": ["melt and quench on the learned potential PET-MAD-S 1.6 (with VASP's single points, to correct its pressure), 6 runs (97 to 104 atoms): 6,857 to 7,786 s each on 4 vCPUs (AMD EPYC).", "r²SCAN+rVV10 relaxation in VASP, 6 runs (97 to 104 atoms): 276 to 689 s each on 16 vCPUs (AMD EPYC, Intel Xeon).", "r²SCAN response to a field in VASP, 4 runs (98 to 104 atoms): 1,065 to 2,296 s each on 16 vCPUs (AMD EPYC, Intel Xeon).", "r²SCAN+rVV10 force constants in VASP, 4 runs (98 to 104 atoms): 518 to 803 s each on 16 vCPUs (AMD EPYC, Intel Xeon).", "r²SCAN+rVV10 elastic constants in VASP, 5 runs (97 to 104 atoms): 1,026 to 1,355 s each on 16 vCPUs (AMD EPYC, Intel Xeon).", "HSE06 levels in VASP, 4 runs (98 to 104 atoms): 147 to 265 s each on 16 vCPUs (AMD EPYC, Intel Xeon).", "r²SCAN optical spectrum in VASP, 4 runs (98 to 104 atoms): 458 to 1,405 s each on 16 vCPUs (AMD EPYC, Intel Xeon).", "r²SCAN response to a field in VASP (again, by damped steps, as the Born charges had missed their sum rule), 2 runs (98 to 104 atoms): 2,049 to 2,329 s each on 16 vCPUs (AMD EPYC).", "r²SCAN+rVV10 elastic constants in VASP, with no result: 1,503 s on 16 vCPUs (AMD EPYC)."]}